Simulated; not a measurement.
{"formula": "ThS2", "space_group": "Pnma", "property": "relaxed structure and ground state", "method": {"name": "r²SCANh", "program": "dft", "in_general": "The crystal is relaxed with density functional theory in a plane-wave PAW code, using r²SCANh, a hybrid of r²SCAN with a tenth of exact exchange, with spin. DFT starts from a learned potential's guess (PET-MAD or PET-OMat) where that lies near the starting structure, and from the starting structure too where the guess goes far. A few collinear magnetic orders are tried wherever a moment survives, and the relaxation keeps the starting symmetry unless such an order lowers it. All this is at 0 K, for perfectly ordered crystals, without zero-point energy, spin–orbit coupling, a Hubbard U or long-range dispersion forces. Here r²SCAN relaxes each crystal first and searches its magnetic orders. r²SCANh then relaxes it again on a coarser k-mesh, and its energy is corrected to the usual mesh by the change that r²SCAN shows between the two. That leaves an error of about 2 meV per atom in an insulator, and up to 20 in a metal. Where both functionals give a crystal no moments and a gap of over 0.15 eV, and r²SCAN shows that the coarser mesh displaces its structure, that is corrected in the same way."}, "notes": ["Thorium has no stable isotope, so this crystal is radioactive."], "structure": {"cell": {"a": 7.283, "b": 4.307, "c": 8.637}, "sites": [["Th", "4c", 0.2495, 0.25, 0.1162], ["S", "4c", 0.3605, 0.25, 0.4285], ["S", "4c", 0.4722, 0.25, 0.8354]], "relaxed_in": "r²SCANh", "starting_structure": "a measured one from the Crystallography Open Database", "before_relaxation": {"space_group": "Pnma", "cell": {"a": 7.267, "b": 4.273, "c": 8.615}, "sites": [["Th", "4c", 0.2474, 0.25, 0.1198], ["S", "4c", 0.3597, 0.25, 0.4302], ["S", "4c", 0.4703, 0.25, 0.8338]]}}, "values": {"volume_Å3_per_atom": 22.57, "density_g_per_cm3": 7.26, "formation_energy_eV_per_atom": -2.363, "band_gap_eV": 1.95, "least_direct_gap_eV": 1.95, "magnetic_order": "none"}, "measured": ["Measured at an unlisted temperature: a = 7.267 Å, b = 4.273 Å and c = 8.615 Å (Zeitschrift für Naturforschung A 39, 778, 1984; COD 7222862). The relaxed volume is 1.3% larger. In the measured cell, the relaxed fractional coordinates put every atom within 0.04 Å of its measured place."], "notes_on_the_results": {"notes": ["Relaxed ThS₂: space group Pnma, 12 atoms in the primitive cell, 22.57 Å³ per atom, 7.26 g/cm³", "Neighbours: Th has 9 S at 2.81 to 3.29 Å. S1 has 4 Th (2 at 2.81, 1 at 2.82 and 1 at 2.86 Å). S2 has 5 Th (1 at 2.92, 2 at 2.99 and 2 at 3.29 Å).", "Formation energy: −2.363 eV per atom, from fcc Th (space group Fm-3m) and orthorhombic S₈ (space group Fddd).", "Magnetism: no moments.", "r²SCAN had relaxed the crystal to 22.63 Å³ per atom.", "Band gap (r²SCANh): 1.95 eV, direct, at Γ. On this structure r²SCAN's gap is 1.41 eV, and direct."]}, "run_times": {"this_calculation": ["r²SCAN single point, 4 runs (12 atoms): from 5 s (45 k-points) to 14 s (32 k-points, spin-polarised) on 4 vCPUs (AMD EPYC), summing to 44 s.", "r²SCAN relaxation (12 atoms, 32 k-points, 5 steps): 11 s on 4 vCPUs (AMD EPYC).", "r²SCANh relaxation (12 atoms, 45 k-points, 3 steps): 26 s on 16 vCPUs (AMD EPYC).", "r²SCAN single point with band energies (12 atoms, 32 k-points, bands at 69 k-points): 7 s on 16 vCPUs (Intel Xeon).", "r²SCAN single point with band energies (12 atoms, 32 k-points, bands at 14 k-points): 7 s on 4 vCPUs (AMD EPYC).", "r²SCANh single point with band energies (12 atoms, 72 k-points, bands at 1 k-point): 31 s on 16 vCPUs (Intel Xeon).", "Together these used 21 vCPU-minutes."]}}